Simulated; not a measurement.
{"film": "amorphous Ga–Zn oxide (Ga:Zn = 2:1)", "defect": "an oxygen vacancy", "method": "Plane-wave PAW DFT in VASP 6.6.1, with the potentials In_d, Ga_d_GW, Zn, O and H, at 450 eV, in a periodic amorphous cell of about 72 metal atoms, made self-consistent at the one k-point (¼, ¼, ¼). Each run begins with a rough one in PBEsol, which in a charged cell gives a BRMIX warning, as it starts from neutral atoms. Every run is a single point at a structure that r²SCAN relaxed in our DFT code, in a cell that a learned potential had quenched. A defect's structure is a minimum from a search about one site. It needn't be the lowest there, nor its charge the stable one. The cell has one defect for about 100 O, and a uniform background cancels any charge. Its O are matched to the perfect film's by the least movement, which also names any vacant site, and a distance from the defect is from the nearest of that site and its H. r²SCAN and LAK are meta-GGAs, and HSE06 is a screened hybrid. A hyperfine coupling, as ESR or ENDOR sees it, is between the cell's one unpaired electron and a nucleus, with the atoms at rest, scalar relativity and no spin–orbit coupling. It has an isotropic (Fermi contact) part and a dipolar one, and its principal values include both. The core's polarisation is included for O, and left out for the metals. The nuclear g-factors are 5.586 for ¹H, −0.758 for ¹⁷O, 1.231 for ¹¹⁵In, 1.344 for ⁶⁹Ga and 0.350 for ⁶⁷Zn, from PySCF's table. An atom's spin is that within its own sphere, so the atoms' spins add up to less than one, and H's small sphere holds only about 37% of a neutral H atom's. The spread is the share of the atoms over which the spin lies, by the participation ratio of their spins' sizes. The pattern's standard deviation is that in field of all the ESR lines together, resolved splittings included, from the couplings of all the cell's In, Ga and H, taken as those isotopes, over all directions, at a g of 2 and in a much greater field. It isn't one line's width, and where one nucleus gives most of it, ESR may see separate lines. In, Ga and Zn count as bonded to O within 2.65, 2.35 and 2.5 Å, and to H within 2.45, 2.2 and 2.25, and H to O within 1.3.", "film's_making": "The film is modelled by 8 cubic, periodic and stoichiometric cells of 168 atoms, with no surface and no hydrogen of their own. A learned potential cooled each from a melt, at 10 K/ps from 1,900 to 700 K, at no pressure. r²SCAN relaxed the cells to zero pressure, though a cube keeps a shear stress of about 1 GPa, and aged them: it put a vacancy (neutral, and +2) or a proton at each O, or a hydride beside each metal atom, relaxed, undid that and relaxed again, and kept any form that was over 0.04 eV lower with no O–O or metal–metal bond. A wider search can still find lower ones. A sputtered or ALD film isn't made so, and its structure may differ.", "known_errors": "Such a form is almost never the stable one, and many sites have none. Of about 2,100, 99% lay over the mean of the two neighbouring charges in HSE06, and a neutral H atom by 1.7 to 3.2 eV. In eight small radicals in r²SCAN, each element's largest principal values were on average within 3% of those of PySCF with all electrons. In another, whose spin lies in a p orbital of O, r²SCAN's isotropic part there was 50% too large, and HSE06's 4%. At a Zn with spin in its d shell, the core's term that is left out can exceed the isotropic coupling. In six defects' cells in r²SCAN, four k-points moved the largest isotropic coupling by at most 3%, though in three the gap closed, so a larger cell, which wasn't tried, might not hold the electron so. LAK's and HSE06's values are at r²SCAN's structure, and would differ at their own. No second code has repeated a film.", "lab_check": "Against the largest principal values at ten nuclei, of interstitial Zn in ZnSe, H in CaF₂, muonium in MgO and the radicals ZnH, GaO and InO, HSE06's median miss was 5%, with eight within 30%, which passes our bars of 15% and three quarters. r²SCAN's was 5%, and LAK's 6%. But the only Ga and In among them, in GaO and InO, were 46 and 68% too small in HSE06, 30 and 44% in r²SCAN, and 10 and 12% in LAK. We found no measured coupling of a vacancy, or in a film.", "series": "Hyperfine couplings: oxygen vacancies in amorphous Ga–Zn oxide (Ga:Zn = 2:1)", "cell": {"name": "cell 7, site 88", "atoms_with_no_defect": "Ga48 Zn24 O96", "side_Å": 12.9, "film's_density_g/cm³": 5.08}, "charge": "+1", "metals_about_the_vacant_site_in_the_perfect_film": "Ga2Zn", "atoms_within_4_Å_of_the_defect_or_described_below,_by_their_numbers_in_this_cell,_xyz_in_Å": "the vacant site: 0.00 0.00 0.00; Zn 49: 1.32 0.75 -0.62; Ga 29: -1.47 0.57 -0.69; O 92: 2.36 -0.48 0.69; O 102: -0.12 -2.49 0.62; Ga 31: 1.28 -1.78 1.58; O 85: -1.45 2.46 -0.55; O 79: -0.06 2.38 1.87; O 89: 2.29 -0.24 -2.05; O 150: 1.81 2.55 -0.02; O 82: -1.92 0.23 -2.52; O 152: -3.15 0.47 0.19; O 83: 0.66 1.85 -2.56; Ga 28: 0.05 3.22 0.22; O 94: 0.52 -1.09 3.11; O 151: -2.22 -1.42 2.24; Ga 12: 3.06 -1.52 -0.81; O 97: -0.55 -2.49 -2.63; Zn 56: 1.20 -1.74 -3.01; O 123: 1.95 -2.75 -1.49; Ga 46: -1.38 -3.05 1.78; Ga 8: -1.20 -0.59 3.59; Ga 36: -0.72 1.13 -3.71", "electrons": "one more than O²⁻, OH⁻, H⁻ and H₂ need", "spin's_spread": {"r²SCAN": 0.033, "LAK": 0.034, "HSE06": 0.029}, "atom_with_the_most_spin_in_its_sphere": {"r²SCAN": "Ga 29", "LAK": "Ga 29", "HSE06": "Ga 29"}, "nuclei,_which_are_any_H_and_the_atoms_with_the_most_spin_or_contact_density": [{"nucleus": "⁶⁹Ga of atom 29", "neighbours": "O at 1.89, 1.89 and 1.91 Å; nearest metal Ga at 2.78 Å", "in_the_perfect_film": "O at 1.79, 1.87, 1.89 and 1.89 Å; nearest metal Ga at 2.75 Å", "moved_from_there_Å": 0.09, "spin_in_s,_p_and_d": {"r²SCAN": "0.121 0.120 0.003", "LAK": "0.123 0.116 0.002", "HSE06": "0.126 0.123 0.006"}, "isotropic_coupling_MHz": {"r²SCAN": 2321, "LAK": 2404, "HSE06": 2386}, "principal_values_MHz": {"r²SCAN": [2244, 2246, 2473], "LAK": [2323, 2326, 2563], "HSE06": [2305, 2308, 2546]}}, {"nucleus": "¹⁷O of atom 85", "neighbours_(and_how_many_O_each_metal_has)": "Ga at 1.84 Å (4 O), Ga at 1.89 Å (3 O), Ga at 2.06 Å (5 O)", "from_the_defect_Å": 2.91, "in_the_perfect_film": "Ga at 1.83 Å (4 O), Ga at 1.87 Å (4 O), Ga at 2.03 Å (5 O)", "moved_from_there_Å": 0.09, "spin_in_s,_p_and_d": {"r²SCAN": "0.004 0.089 0.000", "LAK": "0.004 0.088 0.000", "HSE06": "0.004 0.089 0.000"}, "isotropic_coupling_MHz": {"r²SCAN": -28.9, "HSE06": -28.3}, "principal_values_MHz": {"r²SCAN": [-10.8, -11.4, -64.6], "LAK": [-16.8, -17.2, -66.9], "HSE06": [-10.0, -10.7, -64.3]}}, {"nucleus": "⁶⁷Zn of atom 49", "neighbours": "O at 1.96, 1.99, 2.08 and 2.32 Å; nearest metal Ga at 2.78 Å", "from_the_defect_Å": 1.64, "in_the_perfect_film": "O at 1.87, 1.98, 1.99 and 2.10 Å; nearest metal Ga at 2.77 Å", "moved_from_there_Å": 0.49, "spin_in_s,_p_and_d": {"r²SCAN": "0.029 0.039 0.013", "LAK": "0.028 0.039 0.013", "HSE06": "0.032 0.040 0.010"}, "isotropic_coupling_MHz": {"r²SCAN": 127, "LAK": 117, "HSE06": 134}, "principal_values_MHz": {"r²SCAN": [118, 119, 143], "LAK": [108, 109, 135], "HSE06": [126, 126, 151]}}, {"nucleus": "¹⁷O of atom 82", "neighbours_(and_how_many_O_each_metal_has)": "Ga at 1.91 Å (3 O), Ga at 1.92 Å (4 O), Ga at 1.92 Å (4 O), Zn at 2.36 Å (4 O)", "from_the_defect_Å": 3.17, "in_the_perfect_film": "Ga at 1.89 Å (4 O), Ga at 1.91 Å (4 O), Ga at 1.92 Å (4 O), Zn at 2.41 Å (4 O)", "moved_from_there_Å": 0.03, "spin_in_s,_p_and_d": {"r²SCAN": "0.004 0.058 0.000", "LAK": "0.004 0.061 0.000", "HSE06": "0.004 0.055 0.000"}, "isotropic_coupling_MHz": {"r²SCAN": -31.9, "LAK": -34.6, "HSE06": -31.6}, "principal_values_MHz": {"r²SCAN": [-20.0, -20.1, -55.6], "LAK": [-22.8, -22.9, -58.1], "HSE06": [-20.1, -20.2, -54.6]}}, {"nucleus": "⁶⁹Ga of atom 28", "neighbours": "O at 1.82, 1.84, 1.86 and 1.90 Å; nearest metal Zn at 2.82 Å", "from_the_defect_Å": 3.23, "in_the_perfect_film": "O at 1.83, 1.85, 1.87 and 1.89 Å; nearest metal Zn at 2.84 Å", "moved_from_there_Å": 0.22, "spin_in_s,_p_and_d": {"r²SCAN": "-0.002 -0.002 0.000", "LAK": "-0.002 -0.002 0.000", "HSE06": "-0.002 -0.002 0.000"}, "isotropic_coupling_MHz": {"r²SCAN": -28.7, "LAK": -31.9, "HSE06": -26.3}, "principal_values_MHz": {"r²SCAN": [-27.9, -28.4, -29.8], "LAK": [-30.8, -31.6, -33.2], "HSE06": [-25.6, -26.0, -27.3]}}, {"nucleus": "⁶⁹Ga of atom 36", "neighbours": "O at 1.81, 1.81, 1.92 and 1.93 Å; nearest metal Zn at 2.85 Å", "from_the_defect_Å": 3.94, "in_the_perfect_film": "O at 1.81, 1.82, 1.90 and 1.92 Å; nearest metal Zn at 2.82 Å", "moved_from_there_Å": 0.11, "spin_in_s,_p_and_d": {"r²SCAN": "-0.001 -0.001 0.001", "LAK": "-0.001 -0.001 0.001", "HSE06": "0.000 -0.001 0.001"}, "isotropic_coupling_MHz": {"r²SCAN": -10.3, "LAK": -12.4, "HSE06": -8.3}, "principal_values_MHz": {"r²SCAN": [-9.8, -10.4, -10.7], "LAK": [-11.8, -12.5, -12.7], "HSE06": [-7.9, -8.4, -8.7]}}], "ESR_pattern's_standard_deviation_mT": {"whole": {"r²SCAN": 92.8, "LAK": 96.1, "HSE06": 95.4}, "without_the_nucleus_that_adds_most": {"r²SCAN": 1.4, "LAK": 1.6, "HSE06": 1.3}}, "run_times": ["r²SCAN single point with spin, and hyperfine couplings, in VASP (167 atoms): 2,145 s on 16 vCPUs (Intel Xeon).", "LAK single point with spin, and hyperfine couplings, in VASP (167 atoms): 2,275 s on 16 vCPUs (Intel Xeon).", "HSE06 single point with spin, and hyperfine couplings, in VASP (167 atoms): 3,491 s on 32 vCPUs (AMD EPYC)."]}